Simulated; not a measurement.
{"formula": "MnV2TeO7", "space_group": "P-1", "property": "effective masses", "method": {"name": "r²SCAN+U without spin–orbit coupling or phonons, as the bare bands' conductivity masses, averaged over each edge's carriers at 300 K", "program": "The DFT code and BoltzTraP2 26.3.1"}, "notes": ["A carrier's mass is the harmonic mean over directions.", "The distance to the next band is the least at one k-point, among the states within 0.1 eV of the edge.", "A density-of-states mass is that of one band with both spins which would hold as many carriers.", "The moments are held in their order, which a real crystal may have lost at 300 K. Another order, even of nearly the same energy, can halve or double a heavy mass.", "Values are capped at 50 mₑ. A heavier mass is only rough, and the interpolation's noise can make it far too light.", "These masses can depend strongly on the U, and with the same U two codes differed by a quarter in one of our tests. Real carriers in such a crystal may hop as small polarons, which are left out.", "Coordinates of k are in the reciprocal axes of the conventional cell.", "The remaining notes are on the crystal's structure and ground state.", "In our tests on oxides, the gap in r²SCAN with a U missed measured ones by 0.5 eV on average, and was about as often too wide as too narrow.", "r²SCAN+U can choose the wrong magnetic order, or give one to a crystal that really has none."], "caution": "Some of these results are doubtful; see the notes after them.", "values": {"electron_mass_mₑ": 13, "electron_masses_by_direction_mₑ": {"along a": 5.6, "at 6° from the normal to the ab plane": 29, "at 11° from the normal to the ac plane": "over 50"}, "electron_density_of_states_mass_mₑ": 9.9, "effective_density_of_conduction_states_at_300_K_per_cm3": 7.8e+20, "conduction_bottom_at": "zone-boundary point k = (−0.5, 0.5, 0.5)", "distance_to_the_next_conduction_band_of_its_spin_eV": 0.13, "distance_to_the_conduction_bottom_of_the_other_spin_eV": 0.87, "hole_mass_mₑ": 7.0, "hole_masses_by_direction_mₑ": {"at 14° from b": 3.2, "at 13° from a": 12, "at 7° from the normal to the ab plane": 24}, "hole_density_of_states_mass_mₑ": 4.8, "effective_density_of_valence_states_at_300_K_per_cm3": 2.7e+20, "valence_top_at": "zone-boundary point k = (0, 0, 0.5)", "distance_to_the_next_valence_band_of_its_spin_eV": 0.07, "distance_to_the_valence_top_of_the_other_spin_eV": 1.94}, "structure": {"cell": {"a": 6.71, "b": 6.906, "c": 7.843, "alpha": 94.22, "beta": 113.66, "gamma": 114.83}, "sites": [["Mn", "2i", 0.0573, 0.4322, 0.3213], ["V", "2i", 0.0081, 0.0671, 0.8268], ["V", "2i", 0.4737, 0.6129, 0.8306], ["Te", "2i", 0.4452, 0.8088, 0.2143], ["O", "2i", 0.0529, 0.1317, 0.3474], ["O", "2i", 0.1542, 0.7568, 0.2463], ["O", "2i", 0.2345, 0.0911, 0.0852], ["O", "2i", 0.2509, 0.595, 0.6173], ["O", "2i", 0.2888, 0.7251, 0.9417], ["O", "2i", 0.3224, 0.3181, 0.8667], ["O", "2i", 0.3538, 0.5147, 0.2457]], "relaxed_in": "r²SCAN+U (U = 1.7 eV on Mn and 1 eV on V)", "starting_structure": "a measured one from the Crystallography Open Database"}, "ground_state": {"method": "r²SCAN+U", "program": "dft", "energy_above_hull_meV_per_atom": 0, "magnetic_order": "ferromagnetic"}, "notes_on_the_results": {"notes": ["Electrons, whose edge lies at the zone-boundary point k = (−0.5, 0.5, 0.5): 5.63 mₑ along a, 29.1 at 6° from the normal to the ab plane and 92 at 11° from the normal to the ac plane, with a harmonic mean of 13.5. Their density-of-states mass, that of one band with both spins which would hold as many carriers as all their valleys do, is 9.93 mₑ. At the edge's own wavevector, the next band of its spin lies 0.33 eV higher. Among the states within 0.1 eV of the edge, that vertical distance falls to about 0.13 eV. The other spin's edge lies about 0.87 eV higher.", "HSE06 puts the conduction bottom at zone-boundary point k = (0.5, 0, −0.5), so the electrons' masses may differ from these.", "The gap of these bands, 1.38 eV, is well under HSE06's, 2.80, but HSE06 can overstate the gaps of such compounds, so either may be the nearer."], "on_the_method": {"known_error": "We have no test on magnets or on bands as narrow as its electrons' and holes', whose masses depend strongly on the functional and the U, and whose real carriers often hop as small polarons."}}, "run_times": {"this_property": ["r²SCAN+U single point with band energies, 5 runs (22 atoms, 192 k-points, spin-polarised): from 48 s (bands at 92 k-points) to 80 s (bands at 320 k-points) on 16 vCPUs (AMD EPYC), summing to 5.4 min.", "BoltzTraP2, band interpolation and Boltzmann transport (22 atoms, 8 bands, 433 irreducible k-points): 8 s on 4 vCPUs (AMD EPYC).", "Together these used 87 vCPU-minutes."]}}